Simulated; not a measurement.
{"material": "amorphous SiTiO₄ on InGaP₂", "family": "amorphous insulators on silicon, germanium and other cubic channels", "design": {"channel": "InGaP2", "host": "Si", "guest": "Ti", "share": 0.5, "nitrogen": 0}, "what": "one cell of amorphous SiTiO₄", "formula": "Ti18O72Si18", "method": "Quenched from the melt with the learned potential PET-MAD, which also gave the vibrations, and relaxed with its cell in r²SCAN (our DFT code). The gap with vibrations is from one snapshot, so its difference from the gap at rest is noisy. A gap is at Γ. It passes over one filled level for every 20 anions, and up to as many empty ones that are spread over fewer than ten atoms. The optical permittivity is from r²SCAN in VASP.", "check_against_measurements": {"summary": "This method failed its check, against internal photoemission from one group on 12 channels and photoemission from seven groups on silicon. Between channels, a change in the insulator's conduction edge over the channel's valence edge was 0.68 eV off (root mean square), where 0.5 was allowed and predicting no change gives 0.70. A change of insulator was 0.69 eV off for electrons, against 0.64, and 0.87 for holes, against 0.92. Without silica, both were about twice as far off as predicting no change. Against internal photoemission, the conduction edges of insulators other than silica lay 0.5 eV too low on silicon, on average, and 0.5 eV too high on germanium. Barriers for holes were 0.7 eV too high on average, and Al₂O₃'s and HfO₂'s on silicon 0.9 to 2.3 eV too high. Nine of the alloy channels weren't compared, SiGe among them. The channel's gap, which the barrier for electrons subtracts, is unchecked, as are the density, the permittivity and the bonds.", "properties": {}}, "caveats": ["By our own rule, a cell is partly crystallised if its cations' strongest Bragg peak is over half a perfect crystal's. Glassy ones have 0.15 to 0.4 of it, and some lie between.", "The hybrid's gaps of these glasses can miss those of real films by about 2 eV either way. Silica's is 9.9 eV against a measured 8.9 (Afanas'ev and Stesmans, 2000)."], "quench_ps": 13.8, "partly_crystallised": false, "density_g_cm3": 2.256, "optical_permittivity_zz": 2.708, "gap_ev": {"r2scan": 4.262, "hse06": 5.479, "dielectric_dependent_pbe0": 7.51, "dielectric_dependent_pbe0_with_vibrations": 7.221}, "cations": {"Si": {"anions_around": 4.0, "median_bond_angstrom": 1.626}, "Ti": {"anions_around": 4.278, "median_bond_angstrom": 1.817}}, "largest_force_left_ev_angstrom": 0.063, "structure_from_learned_potential": {"lattice_angstrom": [[12.212, 0.0, 0.0], [0.0, 12.212, 0.0], [0.0, 0.0, 12.212]], "sites_fractional": [["Si", 0.5392, 0.172, 0.4263], ["O", 0.7638, 0.7257, 0.9046], ["O", 0.8576, 0.7673, 0.6569], ["Si", 0.9369, 0.321, 0.8003], ["O", 0.8857, 0.0289, 0.3451], ["O", 0.0194, 0.2494, 0.2388], ["O", 0.9311, 0.5568, 0.2876], ["Ti", 0.3378, 0.6664, 0.5058], ["O", 0.5815, 0.29, 0.4699], ["O", 0.1347, 0.4259, 0.3082], ["O", 0.4844, 0.0958, 0.5196], ["O", 0.2352, 0.4246, 0.9219], ["O", 0.2647, 0.2254, 0.5378], ["O", 0.8437, 0.3879, 0.1577], ["Ti", 0.6669, 0.211, 0.0814], ["Si", 0.1885, 0.3158, 0.8592], ["Ti", 0.0396, 0.6611, 0.912], ["O", 0.8628, 0.2091, 0.7978], ["Si", 0.6552, 0.855, 0.1326], ["Ti", 0.4276, 0.2623, 0.2111], ["O", 0.4564, 0.2548, 0.8891], ["Si", 0.3671, 0.1773, 0.9533], ["Ti", 0.808, 0.8973, 0.6045], ["O", 0.05, 0.8858, 0.3934], ["O", 0.612, 0.1024, 0.999], ["O", 0.6034, 0.1445, 0.7659], ["O", 0.6148, 0.3529, 0.7703], ["Ti", 0.0406, 0.5164, 0.3769], ["O", 0.855, 0.4114, 0.8541], ["O", 0.8151, 0.2818, 0.3662], ["O", 0.1682, 0.3497, 0.1179], ["O", 0.0761, 0.0947, 0.4393], ["Si", 0.1962, 0.7515, 0.7128], ["Si", 0.6019, 0.6472, 0.2679], ["O", 0.5585, 0.8978, 0.0519], ["Ti", 0.5476, 0.9865, 0.9341], ["O", 0.9631, 0.3616, 0.6765], ["O", 0.9615, 0.7698, 0.9802], ["O", 0.4813, 0.5972, 0.2558], ["Ti", 0.1191, 0.7817, 0.4748], ["Si", 0.8352, 0.7455, 0.0139], ["O", 0.3779, 0.9362, 0.6101], ["Si", 0.5254, 0.2541, 0.7745], ["Ti", 0.7528, 0.1351, 0.7265], ["Ti", 0.3429, 0.9717, 0.7505], ["Ti", 0.7309, 0.2846, 0.4871], ["O", 0.0543, 0.3097, 0.8624], ["Si", 0.8663, 0.6428, 0.7019], ["O", 0.2452, 0.8651, 0.764], ["O", 0.9868, 0.4212, 0.4749], ["Ti", 0.7067, 0.41, 0.8745], ["Ti", 0.7383, 0.9983, 0.3509], ["Si", 0.3056, 0.2289, 0.6651], ["O", 0.6923, 0.5509, 0.2548], ["Ti", 0.8238, 0.5314, 0.1903], ["O", 0.2897, 0.107, 0.7161], ["O", 0.7871, 0.1651, 0.158], ["O", 0.449, 0.1755, 0.3303], ["O", 0.6573, 0.9203, 0.8533], ["O", 0.4729, 0.9031, 0.7978], ["O", 0.9445, 0.6229, 0.8072], ["O", 0.266, 0.7836, 0.4514], ["O", 0.8358, 0.6311, 0.0823], ["O", 0.3017, 0.0238, 0.4249], ["O", 0.1522, 0.6942, 0.824], ["O", 0.7615, 0.1796, 0.5881], ["O", 0.6477, 0.5412, 0.9156], ["O", 0.2249, 0.2262, 0.2946], ["O", 0.6257, 0.7112, 0.3824], ["O", 0.2746, 0.6669, 0.644], ["Ti", 0.8717, 0.263, 0.2321], ["O", 0.9131, 0.5668, 0.6053], ["O", 0.5774, 0.7186, 0.8038], ["O", 0.6722, 0.9382, 0.2351], ["O", 0.0867, 0.565, 0.0173], ["O", 0.6564, 0.1168, 0.388], ["O", 0.1033, 0.7883, 0.6231], ["O", 0.3962, 0.051, 0.9136], ["O", 0.6938, 0.3198, 0.9859], ["O", 0.289, 0.5504, 0.1614], ["O", 0.4904, 0.9024, 0.4299], ["O", 0.7935, 0.9955, 0.7122], ["O", 0.2426, 0.2093, 0.9188], ["O", 0.7271, 0.8999, 0.4647], ["O", 0.6174, 0.735, 0.1707], ["O", 0.6343, 0.8476, 0.64], ["Si", 0.5892, 0.8455, 0.7661], ["Si", 0.6799, 0.6457, 0.8426], ["O", 0.393, 0.3978, 0.2592], ["O", 0.7439, 0.5995, 0.7345], ["O", 0.5696, 0.2717, 0.1745], ["O", 0.9258, 0.9648, 0.5437], ["Si", 0.9855, 0.9969, 0.429], ["O", 0.7846, 0.403, 0.5572], ["Si", 0.41, 0.9879, 0.494], ["Si", 0.1361, 0.3111, 0.2405], ["Ti", 0.2163, 0.1444, 0.4233], ["Si", 0.9108, 0.4367, 0.5814], ["O", 0.476, 0.7053, 0.5373], ["O", 0.3263, 0.5643, 0.392], ["O", 0.7767, 0.8444, 0.0789], ["O", 0.0895, 0.644, 0.4341], ["Si", 0.3683, 0.5288, 0.2688], ["O", 0.3782, 0.1979, 0.0841], ["O", 0.229, 0.3144, 0.7322], ["Ti", 0.5795, 0.8013, 0.4906], ["Ti", 0.2017, 0.4803, 0.0574], ["O", 0.4343, 0.2638, 0.6777]]}, "structure_after_r2scan": {"lattice_angstrom": [[12.141, 0.062, -0.344], [0.062, 12.547, -0.226], [-0.344, -0.226, 12.188]], "sites_fractional": [["Si", 0.5377, 0.1664, 0.4192], ["O", 0.7664, 0.7205, 0.9099], ["O", 0.8577, 0.7679, 0.6607], ["Si", 0.9328, 0.3271, 0.8018], ["O", 0.8771, 0.0087, 0.3454], ["O", 0.0133, 0.2613, 0.2402], ["O", 0.9462, 0.5616, 0.2979], ["Ti", 0.3374, 0.6674, 0.5119], ["O", 0.5793, 0.2831, 0.4648], ["O", 0.1432, 0.4204, 0.3236], ["O", 0.4841, 0.0969, 0.511], ["O", 0.2394, 0.417, 0.9288], ["O", 0.2478, 0.2196, 0.5348], ["O", 0.837, 0.3992, 0.1625], ["Ti", 0.6647, 0.217, 0.0722], ["Si", 0.1881, 0.3132, 0.8596], ["Ti", 0.0475, 0.6699, 0.9141], ["O", 0.8625, 0.2163, 0.7947], ["Si", 0.6523, 0.8441, 0.1338], ["Ti", 0.4414, 0.2659, 0.2068], ["O", 0.458, 0.2502, 0.8803], ["Si", 0.3728, 0.1772, 0.9447], ["Ti", 0.8112, 0.8973, 0.6096], ["O", 0.0415, 0.8684, 0.3963], ["O", 0.6114, 0.1011, 0.9962], ["O", 0.6065, 0.1519, 0.753], ["O", 0.6056, 0.3558, 0.7661], ["Ti", 0.0505, 0.5099, 0.3923], ["O", 0.8496, 0.4124, 0.859], ["O", 0.8086, 0.2751, 0.3608], ["O", 0.1595, 0.3545, 0.1239], ["O", 0.0695, 0.0775, 0.4347], ["Si", 0.2011, 0.7595, 0.7191], ["Si", 0.6025, 0.649, 0.2673], ["O", 0.5602, 0.892, 0.0469], ["Ti", 0.5515, 0.9814, 0.9344], ["O", 0.9554, 0.3708, 0.6817], ["O", 0.9648, 0.7667, 0.9921], ["O", 0.4873, 0.5882, 0.2531], ["Ti", 0.1193, 0.7729, 0.4804], ["Si", 0.8398, 0.74, 0.0227], ["O", 0.3795, 0.9473, 0.6061], ["Si", 0.5227, 0.2544, 0.7663], ["Ti", 0.7547, 0.1389, 0.7185], ["Ti", 0.3451, 0.9792, 0.7475], ["Ti", 0.7302, 0.2816, 0.482], ["O", 0.0538, 0.3128, 0.8644], ["Si", 0.8653, 0.646, 0.7008], ["O", 0.2503, 0.875, 0.7638], ["O", 0.9847, 0.4201, 0.4801], ["Ti", 0.7002, 0.4125, 0.8739], ["Ti", 0.731, 0.9878, 0.3578], ["Si", 0.2956, 0.2264, 0.6624], ["O", 0.7033, 0.5637, 0.2627], ["Ti", 0.8316, 0.5398, 0.1993], ["O", 0.2858, 0.1096, 0.7134], ["O", 0.7949, 0.1778, 0.1368], ["O", 0.4494, 0.1716, 0.3159], ["O", 0.6639, 0.9195, 0.8569], ["O", 0.4772, 0.9057, 0.7937], ["O", 0.9494, 0.6278, 0.8069], ["O", 0.2652, 0.7824, 0.4582], ["O", 0.8429, 0.63, 0.0892], ["O", 0.2977, 0.0245, 0.4158], ["O", 0.1575, 0.7108, 0.8303], ["O", 0.7666, 0.1803, 0.5816], ["O", 0.6451, 0.5454, 0.9045], ["O", 0.2151, 0.2198, 0.2948], ["O", 0.6208, 0.7177, 0.3822], ["O", 0.2819, 0.6774, 0.653], ["Ti", 0.8661, 0.2747, 0.2284], ["O", 0.9069, 0.568, 0.6035], ["O", 0.5793, 0.7233, 0.7993], ["O", 0.6633, 0.9251, 0.2402], ["O", 0.0912, 0.5679, 0.0108], ["O", 0.6541, 0.1103, 0.3852], ["O", 0.1035, 0.7905, 0.6265], ["O", 0.3998, 0.0524, 0.9061], ["O", 0.6816, 0.3258, 0.9822], ["O", 0.2878, 0.5451, 0.166], ["O", 0.485, 0.9028, 0.4283], ["O", 0.7939, 0.0006, 0.7124], ["O", 0.2446, 0.2081, 0.9143], ["O", 0.7226, 0.8981, 0.4725], ["O", 0.6092, 0.7292, 0.1668], ["O", 0.6359, 0.8489, 0.6418], ["Si", 0.5928, 0.8461, 0.7655], ["Si", 0.6805, 0.6469, 0.8381], ["O", 0.3983, 0.396, 0.2612], ["O", 0.7437, 0.6052, 0.73], ["O", 0.5847, 0.2751, 0.1814], ["O", 0.9272, 0.958, 0.5475], ["Si", 0.9812, 0.9803, 0.4309], ["O", 0.78, 0.4033, 0.5498], ["Si", 0.4076, 0.9913, 0.4894], ["Si", 0.1348, 0.3129, 0.2446], ["Ti", 0.2039, 0.1368, 0.4165], ["Si", 0.9059, 0.4398, 0.5811], ["O", 0.475, 0.7136, 0.5399], ["O", 0.337, 0.5664, 0.3932], ["O", 0.7766, 0.833, 0.0909], ["O", 0.1109, 0.6292, 0.4577], ["Si", 0.3748, 0.5245, 0.2721], ["O", 0.3915, 0.2032, 0.0757], ["O", 0.2225, 0.3116, 0.7323], ["Ti", 0.5753, 0.8051, 0.4916], ["Ti", 0.1983, 0.4764, 0.0597], ["O", 0.425, 0.2618, 0.67]]}, "run_times": ["r²SCAN and HSE06 on the channel's crystal in our DFT code (8 atoms): 85 s on 16 vCPUs (Intel Xeon).", "melt, quench and vibrations of the glass with PET-MAD, 6 runs (108 atoms): 1,523 to 1,794 s each on 4 vCPUs (AMD EPYC).", "r²SCAN relaxation of the glass in our DFT code, 6 runs (108 atoms): 120 to 545 s each on 16 vCPUs (AMD EPYC, Intel Xeon).", "levels of the glass in our DFT code, once with HSE06 and twice with dielectric-dependent PBE0, 6 runs (108 atoms): 301 to 599 s each on 16 vCPUs (AMD EPYC, Intel Xeon).", "melt and quench of the insulator on the channel with PET-MAD, 10 runs (238 atoms): 766 to 1,601 s each on 16 vCPUs (AMD EPYC, Intel Xeon).", "r²SCAN relaxation of the stack in our DFT code, 10 runs (238 atoms): 201 to 669 s each on 16 vCPUs (AMD EPYC, Intel Xeon)."]}